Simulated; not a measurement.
{"formula": "K3HTe", "space_group": "Pm-3m", "property": "effective masses", "method": {"name": "r²SCAN+rVV10 without spin–orbit coupling or phonons, as the bare bands' conductivity masses, averaged over each edge's carriers at 300 K", "program": "The DFT code and BoltzTraP2 26.3.1", "known_error": "In our tests against HSE06 with spin–orbit coupling, r²SCAN's mean masses were 8% off for the electrons of 12 semiconductors and 13% off for the holes of nine, which were mostly too light."}, "notes": ["The distance to the next band is the least at one k-point, among the states within 0.1 eV of the edge.", "Spin–orbit coupling on its heavy atoms can change the masses markedly.", "Spin–orbit coupling splits a degenerate valence top, and in our tests on nine cubic crystals made the holes' density-of-states mass 1.8 times lighter.", "The remaining notes are on the crystal's structure and ground state.", "The gap in r²SCAN+rVV10 is typically 20 to 30% too narrow, by our tests.", "With spin–orbit coupling a gap in r²SCAN+rVV10 is usually too narrow, so it needn't be nearer the real one than the gap without."], "values": {"electron_mass_mₑ": 0.48, "electron_density_of_states_mass_mₑ": 1.0, "effective_density_of_conduction_states_at_300_K_per_cm3": 2.6e+19, "conduction_bottom_at": "R", "distance_to_the_next_conduction_band_eV": 0.0, "hole_mass_mₑ": 1.4, "hole_density_of_states_mass_mₑ": 4.6, "effective_density_of_valence_states_at_300_K_per_cm3": 2.4e+20, "valence_top_at": "Γ", "distance_to_the_next_valence_band_eV": 0.0}, "structure": {"cell": {"a": 5.291}, "sites": [["K", "3c", 0, 0.5, 0.5], ["H", "1b", 0.5, 0.5, 0.5], ["Te", "1a", 0, 0, 0]], "relaxed_in": "r²SCAN+rVV10", "starting_structure": "a calculated one from the Alexandria database"}, "ground_state": {"method": "r²SCAN+rVV10", "program": "dft", "energy_above_hull_meV_per_atom": 0, "magnetic_order": "none"}, "notes_on_the_results": {"notes": ["Three bands meet at the conduction bottom, to within 5 meV.", "Three bands meet at the valence top, to within 5 meV."]}, "run_times": {"this_property": ["r²SCAN+rVV10 single point with band energies, 4 runs (5 atoms, 54 k-points): from 4 s (bands at 1 k-point) to 7 s (bands at 134 k-points) on 4 vCPUs (AMD EPYC), summing to 21 s.", "r²SCAN+rVV10 single point with band energies, 3 runs (5 atoms, 54 k-points): from 6 s (bands at 320 k-points) to 10 s (bands at 238 k-points) on 16 vCPUs (AMD EPYC), summing to 22 s.", "BoltzTraP2, band interpolation and Boltzmann transport (5 atoms, 6 bands, 548 irreducible k-points): 20 s on 4 vCPUs (Intel Xeon).", "Together these used 8.6 vCPU-minutes."]}}